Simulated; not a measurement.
{"formula": "SrGe2", "space_group": "P-3m1", "property": "the band gap as a Kohn–Sham gap plus an explicit derivative discontinuity", "method": {"name": "the GLLB-SC potential, starting from the crystal as relaxed in r²SCAN", "program": "GPAW 26.7.0", "run_in": "GLLB-SC", "in_general": "Kuisma and colleagues' potential (2010) models exact exchange, and jumps when an electron is added. It runs self-consistently on the ground state's structure, in any antiferromagnetic order, without spin–orbit coupling. Against measured gaps (Tran and Blaha's list, 2017), at measured cells, ours err by 0.35 eV without bias for 29 common s–p semiconductors. They average 0.8 eV too high for 19 wide-gap insulators, and 0.9 too low for four copper(I) compounds. GPAW gives the levels and the discontinuity, and our own scripts find the band edges. Any check in JDFTx uses pseudopotentials from an atomic solver of our own, since it can't read GPAW's files."}, "structure": {"cell": {"a": 4.124, "c": 5.166}, "sites": [["Sr", "1a", 0, 0, 0], ["Ge", "2d", "1/3", "2/3", 0.4046]], "relaxed_in": "r²SCAN", "starting_structure": "a measured one from the Crystallography Open Database"}, "values": {"band_gap_in_GLLB-SC_in_eV": 0, "excess_of_the_least_direct_gap_over_the_band_gap_in_GLLB-SC_in_eV": null}, "notes_on_the_results": {"notes": ["Band gap in GLLB-SC, by GPAW, on the structure that r²SCAN gave: none, as the valence and conduction bands overlap, by at least 0.34 eV. The valence bands' top is at a point near k = (0.06, 0.06, 0.5), and the conduction bands' bottom at M. The bands cross or nearly do, for instance at a point near k = (0.06, 0.06, 0.5). Here k is in the reciprocal axes of the conventional cell.", "With no gap between the Kohn–Sham levels, there is no derivative discontinuity to add.", "Band gap in r²SCAN itself, by our DFT code in the ground state: none, as the valence and conduction bands overlap, by at least 0.37 eV. The valence bands' top is at a point near k = (0.05, 0.05, 0.5), and the conduction bands' bottom at M. The bands cross or nearly do, for instance at a point near k = (0.05, 0.05, 0.5)."]}, "run_times": {"this_calculation": ["GPAW, GLLB-SC ground state and band-edge search (3 atoms, 288 k-points): 72 s on 16 vCPUs (Intel Xeon)."]}}